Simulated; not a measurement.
{"formula": "BiAlSe3", "space_group": "Ama2", "property": "orbital make-up of the electronic states", "method": {"name": "r²SCAN+rVV10, with Löwdin's projections of the states", "program": "our DFT code", "known_error": "In our tests on 61 crystals, our DFT code and VASP agreed within 0.05 eV on a centre and 1 point on a share nine times in ten, but another choice of orbitals often changes a share by 10 to 60% of itself, and typically moves a centre by 0.1 eV, or by 0.3 for an early metal's d and 0.7 for a metal's p."}, "notes": ["Our DFT code projects the states on free atoms' orbitals, made orthogonal by Löwdin's method, and our own script averages over energy, so counts and shares are approximate.", "A shell's centre is the mean energy of the middle 80% of its filled states, over all its element's atoms, and its marks are the means around their 10% and 90% points. Its count includes its share of the bonds, so a formally empty shell has one too.", "Energies are from the valence-band top, and states are counted down to −17 eV. A shell may have gaps between its marks, so its centre is a mean and needn't be a level. Weight in a distant band can pull a mark far out, and the centre too.", "The shares of the highest filled and the lowest empty state are means over any states that are degenerate with them. Those within 0.3 eV can differ, since a flatter band nearby can outweigh that state.", "The rest of the states lies in shells that aren't named, such as most elements' outer s, or in no orbital, as between the atoms.", "These states are calculated without spin–orbit coupling, which would split Bi 6p and Se 4p.", "The remaining notes are on the crystal's structure and ground state.", "Without spin–orbit coupling, the gap in r²SCAN+rVV10 of a compound of Pb, Bi or Po can be far wider than the real one, as it is in PbTe and Bi₂Te₃.", "With spin–orbit coupling a gap in r²SCAN+rVV10 is usually too narrow, so it needn't be nearer the real one than the gap without."], "structure": {"cell": {"a": 4.016, "b": 22.27, "c": 6.526}, "sites": [["Bi", "4b", 0.25, 0.1628, 0], ["Al", "4b", 0.25, 0.3827, 0.0562], ["Se", "4b", 0.25, 0.0699, 0.7061], ["Se", "4b", 0.25, 0.286, 0.2143], ["Se", "4b", 0.25, 0.4079, 0.7059]], "relaxed_in": "r²SCAN+rVV10", "starting_structure": "a calculated one from the Alexandria database"}, "values": {"filled_shells": {"Bi 6s": {"electrons_per_atom": 2.0, "centre_eV": -9.99, "lower_mark_eV": -13.5, "upper_mark_eV": -3.1}, "Bi 6p": {"electrons_per_atom": 2.3, "centre_eV": null, "lower_mark_eV": null, "upper_mark_eV": -1.7}, "Al 3p": {"electrons_per_atom": 1.7, "centre_eV": null, "lower_mark_eV": null, "upper_mark_eV": -1.7}, "Se 4p": {"electrons_per_atom": 4.6, "centre_eV": -2.22, "lower_mark_eV": -4.7, "upper_mark_eV": -0.6}}, "shares_within_0.3_eV_of_the_valence_band_top_percent": {"Se 4p": 84, "Bi 6s": 11, "Al 3p": 2, "Bi 6p": 1, "the rest": 2}, "shares_within_0.3_eV_of_the_conduction_band_bottom_percent": {"Bi 6p": 52, "Se 4p": 21, "Al 3p": 10, "Bi 6s": 1, "the rest": 17}, "shares_of_the_highest_filled_state_percent": {"Se 4p": 86, "Bi 6s": 12, "Al 3p": 1, "the rest": 1}, "shares_of_the_lowest_empty_state_percent": {"Bi 6p": 38, "Se 4p": 19, "Al 3p": 15, "the rest": 28}}, "ground_state": {"method": "r²SCAN+rVV10", "program": "our DFT code", "energy_above_hull_meV_per_atom": 32, "magnetic_order": "none"}, "notes_on_the_results": {"notes": ["Part of Bi 6p lies far down, among the s bands, which pull its lower mark down to −10.3 eV, and can pull its centre too, which comes out at −3.71 eV, so neither is given as a value.", "Part of Al 3p lies far down, among the s bands, which pull its lower mark down to −13.1 eV, and can pull its centre too, which comes out at −5.96 eV, so neither is given as a value."]}, "run_times": {"this_property": ["Our DFT code, r²SCAN+rVV10 single point with density of states (10 atoms, 96 k-points, 1,134-point k-mesh for the density of states): 50 s on 16 vCPUs (AMD EPYC)."]}}